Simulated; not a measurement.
{"material": "amorphous SiO₂/largely crystalline HfO₂ with an oxide layer of 50% Sc and 50% V", "family": "dipole layers between amorphous silica and largely crystalline hafnia", "design": {"dopant": "Sc", "codopant": "V", "share": 50}, "added_cations_1e14_per_cm2": {"Sc": 3.63, "V": 3.63}, "method": "Learned potentials made this structure. NEP89 quenched the two films, and PET-MAD relaxed them, and then, with every mass set to 25 u, melted the middle of the stack at 5000 K, held it at 3200 K for 4.5 ps, cooled it to 1400 K in 9 ps and then to 100 K, and relaxed it. r²SCAN at 500 eV (PAW, Γ point, dipole correction) then relaxed it for up to 12 steps, towards 0.12 eV/Å. Atoms tagged 0 stayed where the potentials put them, and those tagged 2 moved as one body. The undoped stacks' and crystalline oxides' values were calculated beforehand in the DFT code, with the same PAW files. A threshold shift is the vacuum step of a blank, which is the same stack with a layer of HfO₂, less this stack's.", "check_against_measurements": "This method missed its check: for six elements, differences between mean shifts were 0.32 V off, where 0.25 was allowed and predicting no change gives 0.44. That supports a large change's direction, and not its size. The other quantities are unchecked. Measured with Sc alone, in other stacks: −0.05 V for a whole film of its oxide, with fixed charge taken out (Adachi et al., ECS Transactions 11(4), 157, 2007). No measured shift was compared for V.", "limits": "There is no silicon channel, gate metal or fixed charge, and the layer was put at the interface by hand. The potentials have no explicit long-range electrostatics. PET-MAD's energies favour large dipoles more than r²SCAN's do, so it probably exaggerates differences between layers. The slab's free faces can set its gap. The melt's height is fixed by an assumed volume for each oxide, which the added thickness mostly repeats.", "note": "This is one small glass. Its step scatters from glass to glass by 0.6 to 1.2 V, depending on the layer, so only the mean of many is a prediction. A state's shares are as the DFT code divides it among the atoms, and another division would give other shares.", "zero_of_the_shifts": "The blank only adds HfO₂ to HfO₂, which should shift nothing, yet its vacuum step lies 0.26 ± 0.05 V from that of the stack with no layer, for an unknown cause. So the zero of these shifts is unsure by about that much, and those from the blank were mostly more negative than the measured ones. This layer's mean shift is negative from the blank and positive from the stack with no layer, so the calculation doesn't show which way it moves a threshold.", "threshold_shift_of_all_cells_V": {"mean": -0.174, "standard_error": 0.071, "cells": 126, "mean_from_the_stack_with_no_layer": 0.092}, "r2SCAN": {"vacuum_step_hafnia_less_silica_eV": -1.653, "slab_gap_eV": 1.616, "highest_filled_state_shares": {"Si": 0.05, "O": 0.95, "Hf": 0.0, "Sc": 0.0, "V": 0.0}, "lowest_empty_state_shares": {"Si": 0.0, "O": 0.26, "Hf": 0.03, "Sc": 0.01, "V": 0.7}, "threshold_shift_V": -0.489, "largest_force_left_eV_per_angstrom": 0.042, "dopants": {"Sc": {"effective_coordination_number": 4.54, "oxygen_bond_angstrom": 2.032, "share_of_its_oxygens_on_Si": 0.24, "share_of_its_oxygens_on_Hf": 0.59}, "V": {"effective_coordination_number": 4.04, "oxygen_bond_angstrom": 1.732, "share_of_its_oxygens_on_Si": 0.12, "share_of_its_oxygens_on_Hf": 0.65}}, "Si_O_Si_bridges": 42, "oxygens_on_one_Si": 11, "O_O_bonds": 0}, "structure_from_the_learned_potentials": {"cell_angstrom": [10.5, 10.5, 30.0], "elements": "Si Si O O O Si O Si Si O O Si O O Si O O O O O O Si O O Si Si Si Si O O O Si O O O O Si O Si O O O O O Si O O O Si O O Si O Si O O Si O O O Si O Si O O O O O Si O Si O Hf O Hf O O O O O O O O O Hf Hf Hf Hf O O O O O O O Hf Hf Hf O O O O O Hf Hf O O O O Hf O Hf O O O Hf O Hf Hf O Hf O O Hf O O O O Hf Hf Hf O Hf O O O O O Hf O Hf O O O O O Sc Sc O O O Sc O V V V Sc O O O O O O O O O V O", "tags": "110100111011100001001011010000100110001000000011011111000101111100111011111111111121212121222112112221222221222212122122121212212121112121111222111111111111111111111111", "positions_angstrom": [[8.249, 5.932, 11.588], [4.164, 7.734, 11.2], [6.332, 1.3, 5.494], [3.132, 2.778, 10.446], [5.314, 8.679, 8.701], [4.929, 1.329, 6.347], [8.004, 2.396, 11.587], [7.283, 3.417, 10.587], [3.736, 0.769, 13.622], [9.841, 3.925, 7.221], [5.788, 2.737, 10.291], [0.277, 8.542, 14.973], [1.656, 3.744, 15.701], [1.359, 10.039, 5.74], [8.41, 9.022, 7.688], [3.289, 8.158, 5.92], [5.456, 6.79, 6.717], [7.074, 4.829, 11.364], [3.045, 9.826, 7.933], [9.927, 9.384, 7.259], [4.011, 6.264, 10.551], [8.284, 3.799, 7.682], [1.512, 0.82, 10.613], [1.297, 2.527, 18.497], [10.483, 0.13, 6.385], [2.384, 6.825, 13.386], [7.74, 1.018, 6.268], [6.879, 6.454, 7.411], [4.402, 2.863, 6.427], [0.426, 1.409, 7.255], [4.551, 1.737, 12.506], [3.821, 6.833, 6.7], [3.861, 0.31, 5.657], [4.622, 10.329, 14.567], [0.113, 5.754, 15.28], [8.003, 7.577, 7.083], [0.567, 2.962, 7.647], [3.082, 6.84, 8.178], [1.509, 2.489, 10.494], [7.867, 2.301, 7.254], [8.279, 9.181, 9.28], [9.19, 0.723, 5.514], [6.716, 6.516, 9.031], [3.444, 5.372, 6.073], [4.472, 10.071, 8.706], [1.948, 3.514, 7.072], [9.478, 3.593, 14.185], [4.14, 0.44, 10.238], [2.856, 9.693, 6.303], [9.716, 5.4, 11.124], [9.011, 10.293, 16.867], [3.164, 5.701, 9.306], [5.683, 8.258, 11.082], [9.659, 0.544, 15.588], [8.104, 3.951, 9.274], [0.556, 2.949, 9.265], [3.469, 4.04, 7.023], [3.659, 7.587, 12.736], [7.447, 10.14, 7.05], [2.852, 10.348, 12.601], [4.495, 2.046, 10.901], [2.973, 8.765, 10.549], [0.798, 5.116, 11.242], [1.366, 6.193, 12.309], [3.98, 4.497, 8.528], [5.157, 0.792, 7.881], [1.67, 5.341, 9.868], [0.413, 10.149, 14.983], [2.702, 10.281, 11.021], [7.414, 4.981, 6.986], [6.89, 7.997, 9.877], [7.967, 7.386, 11.024], [7.624, 6.789, 20.159], [5.333, 0.119, 19.483], [5.843, 4.127, 19.413], [1.954, 5.5, 17.553], [5.821, 9.166, 17.158], [2.715, 1.517, 14.611], [6.328, 7.053, 18.517], [0.289, 10.32, 19.272], [7.84, 4.807, 19.56], [9.678, 2.586, 20.592], [2.433, 9.656, 24.498], [5.914, 8.17, 20.714], [2.43, 2.972, 22.972], [1.99, 1.847, 16.41], [5.93, 8.221, 22.978], [9.561, 9.013, 18.266], [4.181, 6.817, 22.492], [5.83, 5.638, 20.736], [9.432, 9.652, 24.503], [7.68, 9.339, 22.685], [2.43, 1.596, 24.445], [9.432, 7.69, 20.858], [6.569, 7.916, 14.597], [4.183, 0.306, 24.07], [2.291, 9.327, 19.068], [2.453, 4.213, 19.151], [2.431, 6.846, 24.448], [0.681, 9.339, 22.682], [0.684, 6.818, 22.491], [4.092, 2.876, 18.966], [0.681, 4.089, 22.68], [5.931, 2.972, 22.972], [7.682, 0.305, 24.071], [2.428, 4.404, 24.499], [7.679, 6.819, 22.492], [9.644, 4.262, 17.056], [4.18, 1.568, 22.488], [7.681, 5.556, 24.071], [0.683, 1.567, 22.487], [9.431, 2.972, 22.972], [2.392, 8.084, 20.837], [5.932, 4.4, 24.501], [5.845, 2.761, 20.838], [4.18, 5.556, 24.073], [7.682, 1.568, 22.488], [3.315, 5.283, 16.12], [0.682, 5.555, 24.07], [9.431, 6.842, 24.445], [0.823, 1.51, 20.299], [4.181, 4.09, 22.684], [4.03, 8.348, 18.873], [9.431, 8.222, 22.976], [0.034, 8.119, 16.52], [4.184, 9.342, 22.681], [9.431, 1.592, 24.441], [8.944, 7.066, 18.46], [2.432, 8.222, 22.975], [4.21, 1.563, 20.422], [0.682, 0.306, 24.068], [7.669, 9.285, 19.158], [4.214, 6.79, 20.273], [2.525, 5.593, 20.596], [5.93, 9.65, 24.506], [8.595, 0.873, 14.457], [9.432, 4.402, 24.499], [2.607, 0.298, 20.346], [6.085, 7.149, 16.548], [6.586, 3.256, 17.604], [0.757, 6.755, 20.466], [5.932, 1.59, 24.44], [7.682, 4.09, 22.682], [5.928, 6.841, 24.447], [1.012, 3.523, 11.66], [0.022, 1.834, 16.113], [10.469, 6.229, 17.382], [9.38, 3.736, 19.01], [3.985, 3.195, 16.376], [0.271, 5.086, 19.437], [4.244, 5.308, 18.722], [4.055, 9.37, 16.157], [5.487, 5.209, 15.999], [5.979, 9.13, 19.015], [8.064, 7.17, 14.454], [5.7, 3.474, 16.173], [7.997, 2.441, 13.545], [2.939, 5.618, 14.272], [2.398, 2.814, 20.857], [4.068, 7.315, 16.185], [8.185, 5.966, 13.24], [8.031, 6.467, 15.988], [0.901, 7.857, 18.763], [9.404, 8.246, 14.143], [6.379, 2.831, 14.806], [2.673, 10.441, 17.258], [10.417, 4.12, 15.481], [1.622, 7.94, 14.317]]}, "structure_after_r2SCAN": {"cell_angstrom": [10.5, 10.5, 30.0], "elements": "Si Si O O O Si O Si Si O O Si O O Si O O O O O O Si O O Si Si Si Si O O O Si O O O O Si O Si O O O O O Si O O O Si O O Si O Si O O Si O O O Si O Si O O O O O Si O Si O Hf O Hf O O O O O O O O O Hf Hf Hf Hf O O O O O O O Hf Hf Hf O O O O O Hf Hf O O O O Hf O Hf O O O Hf O Hf Hf O Hf O O Hf O O O O Hf Hf Hf O Hf O O O O O Hf O Hf O O O O O Sc Sc O O O Sc O V V V Sc O O O O O O O O O V O", "tags": "110100111011100001001011010000100110001000000011011111000101111100111011111111111121212121222112112221222221222212122122121212212121112121111222111111111111111111111111", "positions_angstrom": [[8.444, 5.953, 11.655], [4.352, 7.804, 11.107], [6.332, 1.3, 5.494], [3.212, 2.788, 10.403], [5.314, 8.679, 8.701], [4.929, 1.329, 6.347], [8.207, 2.444, 11.627], [7.41, 3.435, 10.651], [4.026, 0.817, 13.594], [9.841, 3.925, 7.221], [5.915, 2.789, 10.316], [0.795, 8.674, 15.019], [2.254, 3.919, 15.768], [1.359, 10.039, 5.74], [8.41, 9.022, 7.688], [3.289, 8.158, 5.92], [5.456, 6.79, 6.717], [7.28, 4.837, 11.48], [3.045, 9.826, 7.933], [9.927, 9.384, 7.259], [4.179, 6.329, 10.478], [8.284, 3.799, 7.682], [1.596, 0.836, 10.639], [1.994, 2.769, 18.594], [10.483, 0.13, 6.385], [2.751, 6.848, 13.401], [7.74, 1.018, 6.268], [6.879, 6.454, 7.411], [4.402, 2.863, 6.427], [0.426, 1.409, 7.255], [4.721, 1.811, 12.458], [3.821, 6.833, 6.7], [3.861, 0.31, 5.657], [5.005, 10.344, 14.412], [0.699, 5.914, 15.371], [8.003, 7.577, 7.083], [0.567, 2.962, 7.647], [3.082, 6.84, 8.178], [1.579, 2.497, 10.464], [7.867, 2.301, 7.254], [8.279, 9.181, 9.28], [9.19, 0.723, 5.514], [6.716, 6.516, 9.031], [3.444, 5.372, 6.073], [4.472, 10.071, 8.706], [1.948, 3.514, 7.072], [10.037, 3.753, 14.286], [4.22, 0.481, 10.236], [2.856, 9.693, 6.303], [9.925, 5.43, 11.248], [9.655, 10.476, 16.944], [3.248, 5.73, 9.316], [5.878, 8.328, 11.052], [10.27, 0.721, 15.643], [8.104, 3.951, 9.274], [0.556, 2.949, 9.265], [3.469, 4.04, 7.023], [3.936, 7.635, 12.654], [7.447, 10.14, 7.05], [3.009, 10.454, 12.641], [4.598, 2.092, 10.862], [3.098, 8.828, 10.571], [0.998, 5.111, 11.363], [1.656, 6.1, 12.468], [3.98, 4.497, 8.528], [5.157, 0.792, 7.881], [1.804, 5.36, 9.968], [0.949, 10.274, 14.986], [2.812, 10.336, 11.068], [7.414, 4.981, 6.986], [7.04, 7.976, 9.881], [8.143, 7.346, 10.975], [8.344, 7.068, 20.236], [6.058, 0.394, 19.524], [6.568, 4.408, 19.491], [2.642, 5.678, 17.604], [6.421, 9.379, 17.204], [3.197, 1.607, 14.715], [7.025, 7.301, 18.607], [1.006, 10.564, 19.349], [8.555, 5.077, 19.641], [10.427, 2.852, 20.71], [3.173, 9.942, 24.575], [6.635, 8.45, 20.79], [3.171, 3.258, 23.05], [2.612, 2.053, 16.526], [6.67, 8.507, 23.055], [10.26, 9.233, 18.355], [4.921, 7.104, 22.569], [6.562, 5.91, 20.826], [10.172, 9.939, 24.58], [8.421, 9.626, 22.763], [3.17, 1.882, 24.522], [10.166, 7.998, 20.915], [7.114, 8.162, 14.746], [4.923, 0.593, 24.147], [2.997, 9.584, 19.142], [3.174, 4.476, 19.242], [3.172, 7.133, 24.525], [1.421, 9.626, 22.76], [1.424, 7.105, 22.568], [4.806, 3.139, 19.045], [1.421, 4.376, 22.757], [6.671, 3.259, 23.05], [8.422, 0.592, 24.148], [3.169, 4.691, 24.576], [8.42, 7.106, 22.569], [10.305, 4.445, 17.174], [4.92, 1.855, 22.566], [8.422, 5.842, 24.148], [1.424, 1.854, 22.564], [10.172, 3.258, 23.049], [3.092, 8.365, 20.916], [6.673, 4.687, 24.579], [6.574, 3.04, 20.908], [4.921, 5.842, 24.151], [8.423, 1.854, 22.565], [3.933, 5.464, 16.122], [1.422, 5.842, 24.148], [10.172, 7.129, 24.523], [1.557, 1.754, 20.39], [4.922, 4.376, 22.762], [4.753, 8.61, 18.992], [10.172, 8.508, 23.054], [0.631, 8.288, 16.583], [4.925, 9.629, 22.758], [10.172, 1.878, 24.518], [9.648, 7.286, 18.542], [3.173, 8.509, 23.053], [4.951, 1.836, 20.496], [1.422, 0.593, 24.146], [8.354, 9.507, 19.195], [4.943, 7.053, 20.372], [3.237, 5.87, 20.672], [6.671, 9.936, 24.584], [9.186, 1.067, 14.533], [10.172, 4.689, 24.577], [3.346, 0.574, 20.39], [6.67, 7.342, 16.669], [7.231, 3.513, 17.653], [1.477, 7.035, 20.541], [6.673, 1.876, 24.517], [8.422, 4.376, 22.76], [6.669, 7.128, 24.525], [1.133, 3.492, 11.684], [0.654, 1.988, 16.191], [11.157, 6.416, 17.467], [10.1, 3.989, 19.142], [4.606, 3.371, 16.431], [0.982, 5.356, 19.518], [4.96, 5.582, 18.824], [4.651, 9.541, 16.134], [6.097, 5.407, 16.024], [6.652, 9.382, 19.059], [8.547, 7.322, 14.513], [6.323, 3.68, 16.234], [8.562, 2.587, 13.566], [3.477, 5.739, 14.296], [3.127, 3.081, 20.936], [4.653, 7.49, 16.271], [8.448, 6.107, 13.301], [8.572, 6.629, 16.049], [1.628, 8.093, 18.807], [9.922, 8.335, 14.196], [6.996, 3.002, 14.879], [3.347, 10.626, 17.312], [11.011, 4.275, 15.569], [2.081, 8.005, 14.335]]}, "run_times": ["melt and quench of 2 cells with the learned potential PET-MAD, 64 runs (168 atoms): 1,994 to 5,073 s each on 4 vCPUs (AMD EPYC, Intel Xeon).", "r²SCAN relaxation, 128 runs (168 atoms): 128 to 999 s each on 16 vCPUs (AMD EPYC, Intel Xeon).", "HSE06 single point, 4 runs (168 atoms): 721 to 1,553 s each on 16 vCPUs (AMD EPYC, Intel Xeon)."]}